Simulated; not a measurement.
{"subject": "Diffusion of Li along the coincidence interface of Cu(111) with N-terminated WC-type TaN(0001)", "series": ["Solutes and the host's own atoms diffusing along the coincidence interface of Cu(111) with N-terminated WC-type TaN(0001), in which the moving element changes", "Diffusion of Li along interfaces of Cu (fcc), in which the liner or cap changes"], "method": "Plane-wave PAW r²SCAN, at a cutoff of 510 eV, with no spin–orbit coupling, zero-point energy, tunnelling or entropy. The periodic cell has 147 sites and one defect, 8.8 Å from its images. Its size is fixed, as are the atoms at its second interface, 14.0 Å away through the Cu and 9.9 Å on the other side. The perfect crystal's cell has 108 sites, and meshes that are about as dense. A learned potential proposed the defect's forms and the hops between them, some of several atoms at once, from 4.5 Å into the Cu, where heights are negative, to 1.0 Å beyond the interface. The guest wasn't tried on the sites of the TaN or inside that, where it may lie lower. An optimiser of ours then relaxed on r²SCAN's forces the forms that might be lowest, and the forms and saddles of the lowest routes, aiming at 0.03 eV/Å, on 6 k-points and with a Gaussian smearing of 0.25 eV. Those runs had no spin. Hops in which atoms pass from site to site in a ring round the cell were left out. Each relaxed hop was traced from end to end, in steps that move no atom by more than about 1 Å, so a short one may have no points but its ends and its top. No frequencies were calculated. Each energy is a single point on 35 k-points, with a search for lower electronic states, extrapolated from a smearing of 0.15 eV. There the program solves a few k-points and interpolates to the rest, and the search's trials take a coarser mesh. The other methods are such single points on r²SCAN's deciding structures, on 35 k-points, scaled to their own volume of Cu: PBEsol (480 eV, lengths × 0.9964) and RPBE (480 eV, lengths × 1.0269). Lengths, charges and moments are r²SCAN's. A route is a chain of hops that carries Li on without end, at least partly along the named direction, and its migration barrier is its highest point over that defect's lowest form. A guest and its vacancy or extra atom travel together, within about half the cell's width, so routes on which they part are left out. Each activation energy counts from the lowest state in its own cell, so where the interface binds the mover it can have a higher one than the crystal and still carry more. An activation energy adds the cost of forming that defect from the lowest state of Li in the same cell, with the host's atoms taken from or given to the perfect crystal.", "known_errors": "In random cases without a gap, a second search, twice as hard and on another potential, changed the easiest direction's value by 0.03 eV on average (2% of the mean value), and by over 0.1 eV in 4 of 32, and the other direction's by 0.02 eV on average (1% of the mean value), and by over 0.1 eV in 3 of 32. In tests, mostly of metals' grain boundaries, a new search in a cell of about twice the area changed the easiest direction's value by 0.15 eV on average (8% of the mean value), and by over 0.1 eV in 7 of 12, and the other direction's by 0.13 eV on average (6% of the mean value), and by over 0.1 eV in 3 of 11. One ordered boundary or interface at 0 K isn't a real one, which is more disordered and has many routes.", "lab_check": "This sort missed its lab check, of activation energies along wires' interfaces. Differences between liners or caps were off by 0.39 eV, or 128% of their measured size. Real liners and caps are often amorphous, and ours are crystals.", "clean_interface": {"method": "r²SCAN", "surface_cells_of_wire_and_partner": [4, 3], "angle_between_their_shortest_lattice_vectors_deg": 30.0, "wire_strain_percent": 0, "partner_principal_strains_percent": [-0.6, -0.6], "wire_thickness_A": 14.0, "partner_thickness_A": 9.9, "wire_atoms_in_a_full_layer": 12, "wire_atoms_added_at_the_interface": 0, "wires_outer_layers": [{"atoms": 12, "spacing_from_the_partners_first_layer_A": 1.65}], "pairs_across_the_interface": {"Cu-N": {"shortest_A": 1.88, "within_2.44_A": {"pairs_per_nm2": 31.6, "mean_A": 2.1}}, "Cu-Ta": {"shortest_A": 2.92, "within_3.62_A": {"pairs_per_nm2": 40.6, "mean_A": 3.34}}}, "work_of_parting_one_layer_within_the_wire_J_m2": 3.32, "found_by": "learned potentials' searches over translations and the number of the wire's atoms, with the lowest forms relaxed in r²SCAN. The orientation and termination were chosen, and the interface was kept sharp."}, "in_the_perfect_crystal": [{"defect": "Li on a site", "searched": {"PET-MAD": {"starts": 5, "forms": 1}, "r²SCAN": {"forms": 1}}, "forms": [{"form": "A", "Li": {"neighbours_A": {"Cu": [2.54, 2.54, 2.54, 2.54, 2.54, 2.54, 2.54, 2.54, 2.54, 2.54, 2.54, 2.54]}, "next_atom_beyond_those_A": 3.56, "Voronoi_volume_A3": 11.6, "from_the_nearest_Cu_site_A": 0.0, "Bader_charge_e": 0.84}, "over_the_lowest_form_eV": {"r²SCAN": 0.0}}], "lowest_form_over_the_lowest_state_of_Li_here_eV": {"r²SCAN": 0.0, "PBEsol": 0.0, "RPBE": 0.0}}, {"defect": "Li in place of Cu, with one Cu vacancy", "searched": {"PET-MAD": {"starts": 20, "forms": 9, "paths": 26}, "r²SCAN": {"forms": 9, "paths": 2, "further_tops_looked_at": 8}}, "forms": [{"form": "A", "Li": {"neighbours_A": {"Cu": [2.5, 2.5, 2.5, 2.5, 2.53, 2.53, 2.59, 2.59, 2.59, 2.59, 2.65]}, "next_atom_beyond_those_A": 3.43, "Voronoi_volume_A3": 12.8, "from_the_nearest_Cu_site_A": 0.14, "Bader_charge_e": 0.84}, "emptiest_Cu_site_before_it_was_emptied": {"neighbours_A": {"Cu": [2.53, 2.53, 2.53, 2.53, 2.53, 2.53, 2.53, 2.53, 2.53, 2.53, 2.53, 2.53]}, "next_atom_beyond_those_A": 3.58, "Voronoi_volume_A3": 11.4}, "nearest_atom_to_that_site_now_A": 2.39, "Li_to_that_A": 2.39, "over_the_lowest_form_eV": {"r²SCAN": 0.0}}, {"form": "B", "Li": {"neighbours_A": {"Cu": [2.53, 2.53, 2.53, 2.53, 2.54, 2.54, 2.54, 2.54, 2.54, 2.54, 2.55, 2.56]}, "next_atom_beyond_those_A": 3.55, "Voronoi_volume_A3": 11.6, "from_the_nearest_Cu_site_A": 0.02, "Bader_charge_e": 0.84}, "emptiest_Cu_site_before_it_was_emptied": {"neighbours_A": {"Cu": [2.53, 2.53, 2.53, 2.53, 2.53, 2.53, 2.53, 2.53, 2.53, 2.53, 2.53, 2.53]}, "next_atom_beyond_those_A": 3.58, "Voronoi_volume_A3": 11.4}, "nearest_atom_to_that_site_now_A": 2.48, "Li_to_that_A": 5.04, "over_the_lowest_form_eV": {"r²SCAN": 0.02}}, {"form": "C", "Li": {"neighbours_A": {"Cu": [2.54, 2.54, 2.54, 2.54, 2.54, 2.54, 2.54, 2.54, 2.54, 2.54, 2.54, 2.54]}, "next_atom_beyond_those_A": 3.56, "Voronoi_volume_A3": 11.6, "from_the_nearest_Cu_site_A": 0.01, "Bader_charge_e": 0.84}, "emptiest_Cu_site_before_it_was_emptied": {"neighbours_A": {"Cu": [2.53, 2.53, 2.53, 2.53, 2.53, 2.53, 2.53, 2.53, 2.53, 2.53, 2.53, 2.53]}, "next_atom_beyond_those_A": 3.58, "Voronoi_volume_A3": 11.4}, "nearest_atom_to_that_site_now_A": 2.5, "Li_to_that_A": 6.19, "over_the_lowest_form_eV": {"r²SCAN": 0.04}}, {"form": "D", "Li": {"neighbours_A": {"Cu": [2.53, 2.53, 2.54, 2.54, 2.54, 2.54, 2.54, 2.54, 2.54, 2.55, 2.55, 2.55]}, "next_atom_beyond_those_A": 3.55, "Voronoi_volume_A3": 11.6, "from_the_nearest_Cu_site_A": 0.01, "Bader_charge_e": 0.84}, "emptiest_Cu_site_before_it_was_emptied": {"neighbours_A": {"Cu": [2.53, 2.53, 2.53, 2.53, 2.53, 2.53, 2.53, 2.53, 2.53, 2.53, 2.53, 2.53]}, "next_atom_beyond_those_A": 3.58, "Voronoi_volume_A3": 11.4}, "nearest_atom_to_that_site_now_A": 2.49, "Li_to_that_A": 4.37, "over_the_lowest_form_eV": {"r²SCAN": 0.04}}], "lowest_form_over_the_lowest_state_of_Li_here_eV": {"r²SCAN": 1.12, "PBEsol": 1.21, "RPBE": 0.97}, "main_hops": [{"hop": 1, "between_forms": ["A", "A"], "atoms_that_move_A": [["Li", 2.26]], "Li_at_the_top": {"neighbours_A": {"Cu": [2.33, 2.33, 2.33, 2.33, 2.76, 2.76, 2.77, 2.77]}, "next_atom_beyond_those_A": 3.29, "Voronoi_volume_A3": 14.5, "Bader_charge_e": 0.85}, "top_over_its_two_ends_eV": {"r²SCAN": [0.29, 0.29]}, "top_over_the_lowest_form_eV": {"r²SCAN": 0.29}}, {"hop": 2, "between_forms": ["A", "D"], "atoms_that_move_A": [["Cu", 2.46]], "Cu_at_the_top": {"neighbours_A": {"Cu": [2.33, 2.33, 2.33, 2.34, 2.7, 2.73, 2.73, 2.74]}, "next_atom_beyond_those_A": 3.2, "Voronoi_volume_A3": 14.3, "Bader_charge_e": 0.06}, "top_over_its_two_ends_eV": {"r²SCAN": [0.77, 0.73]}, "top_over_the_lowest_form_eV": {"r²SCAN": 0.77}}], "lowest_route_in_any_direction": {"hops_in_a_repeat": 7, "repeat_A": 2.53, "highest_hop": 2, "migration_barrier_eV": {"r²SCAN": 0.77, "PBEsol": 0.78, "RPBE": 0.66}}}, {"defect": "Li as an interstitial, or on a site beside an interstitial Cu atom", "not_calculated": "The learned potential put this defect's forms, and any routes that it found, over 1 eV above another's."}], "at_the_interface": [{"defect": "Li on a site", "searched": {"PET-MAD": {"starts": 20, "forms": 4}, "r²SCAN": {"forms": 1}}, "forms": [{"form": "A", "Li": {"height_A": -0.53, "neighbours_A": {"N": [1.98, 1.98]}, "next_atom_beyond_those_A": 2.5, "Voronoi_volume_A3": 10.8, "from_the_nearest_Cu_site_A": 0.28, "Bader_charge_e": 0.86}, "over_the_lowest_form_eV": {"r²SCAN": 0.0}}], "lowest_form_over_the_lowest_state_of_Li_here_eV": {"r²SCAN": 0.0, "PBEsol": 0.0, "RPBE": 0.0}}, {"defect": "Li in place of Cu, with one Cu vacancy", "searched": {"PET-MAD": {"starts": 96, "forms": 63, "paths": 114}, "r²SCAN": {"forms": 8, "paths": 11, "further_tops_looked_at": 1}}, "forms": [{"form": "A", "Li": {"height_A": -0.39, "neighbours_A": {"N": [1.96, 1.97]}, "next_atom_beyond_those_A": 2.38, "Voronoi_volume_A3": 11.0, "from_the_nearest_Cu_site_A": 0.63, "Bader_charge_e": 0.87}, "emptiest_Cu_site_before_it_was_emptied": {"height_A": -0.77, "neighbours_A": {"N": [2.13, 2.14]}, "next_atom_beyond_those_A": 2.48, "Voronoi_volume_A3": 10.9}, "nearest_atom_to_that_site_now_A": 2.17, "Li_to_that_A": 4.83, "over_the_lowest_form_eV": {"r²SCAN": 0.0}}, {"form": "B", "Li": {"height_A": -0.52, "neighbours_A": {"N": [1.98, 1.98]}, "next_atom_beyond_those_A": 2.49, "Voronoi_volume_A3": 11.0, "from_the_nearest_Cu_site_A": 0.32, "Bader_charge_e": 0.86}, "emptiest_Cu_site_before_it_was_emptied": {"height_A": -0.77, "neighbours_A": {"N": [2.13, 2.14]}, "next_atom_beyond_those_A": 2.48, "Voronoi_volume_A3": 10.9}, "nearest_atom_to_that_site_now_A": 2.17, "Li_to_that_A": 4.86, "over_the_lowest_form_eV": {"r²SCAN": 0.02}}, {"form": "C", "Li": {"height_A": -0.44, "neighbours_A": {"N": [1.92, 2.02]}, "next_atom_beyond_those_A": 2.42, "Voronoi_volume_A3": 11.8, "from_the_nearest_Cu_site_A": 0.53, "Bader_charge_e": 0.87}, "emptiest_Cu_site_before_it_was_emptied": {"height_A": -0.77, "neighbours_A": {"N": [2.13, 2.14]}, "next_atom_beyond_those_A": 2.48, "Voronoi_volume_A3": 10.9}, "nearest_atom_to_that_site_now_A": 2.16, "Li_to_that_A": 2.29, "over_the_lowest_form_eV": {"r²SCAN": 0.04}}, {"form": "D", "Li": {"height_A": -0.55, "neighbours_A": {"N": [1.98, 1.99]}, "next_atom_beyond_those_A": 2.52, "Voronoi_volume_A3": 11.0, "from_the_nearest_Cu_site_A": 0.24, "Bader_charge_e": 0.86}, "emptiest_Cu_site_before_it_was_emptied": {"height_A": -0.77, "neighbours_A": {"N": [2.13, 2.14]}, "next_atom_beyond_those_A": 2.48, "Voronoi_volume_A3": 10.9}, "nearest_atom_to_that_site_now_A": 2.16, "Li_to_that_A": 4.35, "over_the_lowest_form_eV": {"r²SCAN": 0.08}}, {"form": "E", "Li": {"height_A": -0.56, "neighbours_A": {"N": [1.98, 2.03]}, "next_atom_beyond_those_A": 2.44, "Voronoi_volume_A3": 11.7, "from_the_nearest_Cu_site_A": 0.24, "Bader_charge_e": 0.86}, "emptiest_Cu_site_before_it_was_emptied": {"height_A": -0.77, "neighbours_A": {"N": [2.13, 2.14]}, "next_atom_beyond_those_A": 2.48, "Voronoi_volume_A3": 10.9}, "nearest_atom_to_that_site_now_A": 2.17, "Li_to_that_A": 2.45, "over_the_lowest_form_eV": {"r²SCAN": 0.11}}], "lowest_form_over_the_lowest_state_of_Li_here_eV": {"r²SCAN": 0.37, "PBEsol": 0.49, "RPBE": 0.06}, "main_hops": [{"hop": 1, "between_forms": ["C", "E"], "atoms_that_move_A": [["Li", 2.16]], "Li_at_the_top": {"height_A": -0.59, "neighbours_A": {"N": [1.84]}, "next_atom_beyond_those_A": 2.23, "Voronoi_volume_A3": 13.2, "Bader_charge_e": 0.87}, "top_over_its_two_ends_eV": {"r²SCAN": [0.41, 0.34]}, "top_over_the_lowest_form_eV": {"r²SCAN": 0.45}}, {"hop": 2, "between_forms": ["C", "one that isn't listed"], "atoms_that_move_A": [["Cu", 2.48]], "Cu_at_the_top": {"height_A": -0.84, "neighbours_A": {"N": [1.91, 2.61], "Cu": [2.29, 2.34, 2.37, 2.62]}, "next_atom_beyond_those_A": 2.73, "Voronoi_volume_A3": 13.3, "Bader_charge_e": 0.37}, "top_over_the_lowest_form_eV": {"r²SCAN": 0.54}}, {"hop": 3, "between_forms": ["C", "E"], "atoms_that_move_A": [["Cu", 2.25]], "Cu_at_the_top": {"height_A": -0.96, "neighbours_A": {"N": [1.9], "Li": [2.21], "Cu": [2.31, 2.38, 2.56, 2.6]}, "next_atom_beyond_those_A": 2.97, "Voronoi_volume_A3": 13.3, "Bader_charge_e": 0.26}, "top_over_its_two_ends_eV": {"r²SCAN": [0.53, 0.47]}, "top_over_the_lowest_form_eV": {"r²SCAN": 0.58}}, {"hop": 4, "between_forms": ["D", "E"], "atoms_that_move_A": [["Cu", 2.46]], "Cu_at_the_top": {"height_A": -0.83, "neighbours_A": {"N": [1.9]}, "next_atom_beyond_those_A": 2.29, "Voronoi_volume_A3": 13.3, "Bader_charge_e": 0.36}, "top_over_its_two_ends_eV": {"r²SCAN": [0.5, 0.47]}, "top_over_the_lowest_form_eV": {"r²SCAN": 0.58}}, {"hop": 5, "between_forms": ["B", "E"], "atoms_that_move_A": [["Cu", 2.42]], "Cu_at_the_top": {"height_A": -0.85, "neighbours_A": {"N": [1.89]}, "next_atom_beyond_those_A": 2.29, "Voronoi_volume_A3": 13.4, "Bader_charge_e": 0.36}, "top_over_its_two_ends_eV": {"r²SCAN": [0.56, 0.47]}, "top_over_the_lowest_form_eV": {"r²SCAN": 0.58}}], "lowest_route_along_[-101]": {"hops_in_a_repeat": 13, "repeat_A": {"[-101]": 2.53, "[1-21]": 4.38}, "highest_hop": 5, "migration_barrier_eV": {"r²SCAN": 0.58, "PBEsol": 0.6, "RPBE": 0.58}}, "lowest_route_along_[1-21]": {"hops_in_a_repeat": 13, "repeat_A": {"[-101]": 2.53, "[1-21]": 4.38}, "highest_hop": 5, "migration_barrier_eV": {"r²SCAN": 0.58, "PBEsol": 0.6, "RPBE": 0.58}}}, {"defect": "Li as an interstitial, or on a site beside an interstitial Cu atom", "not_calculated": "The learned potential put this defect's forms, and any routes that it found, over 1 eV above another's."}], "result": {"in the perfect crystal": {"carried_in_r²SCAN_by": "Li in place of Cu, with one Cu vacancy", "activation_energy_eV": {"r²SCAN": 1.89, "PBEsol": 2.0, "RPBE": 1.63}}, "along [-101]": {"carried_in_r²SCAN_by": "Li in place of Cu, with one Cu vacancy", "activation_energy_eV": {"r²SCAN": 0.94, "PBEsol": 1.08, "RPBE": 0.64}}, "along [1-21]": {"carried_in_r²SCAN_by": "Li in place of Cu, with one Cu vacancy", "activation_energy_eV": {"r²SCAN": 0.94, "PBEsol": 1.08, "RPBE": 0.64}}, "segregation_energy_eV_negative_if_bound": {"r²SCAN": -1.14, "PBEsol": -1.09, "RPBE": -1.04}, "easiest_top_over_the_lowest_state_in_the_perfect_crystal_eV": {"r²SCAN": -0.2, "PBEsol": -0.01, "RPBE": -0.4}, "easiest_direction_less_the_perfect_crystal_eV": {"r²SCAN": -0.94, "PBEsol": -0.91, "RPBE": -0.99}, "agreement": "The methods agree on the sign. In r²SCAN, PBEsol and RPBE the activation energy is lower along the interface. They span 0.08 eV, or 8% of the largest.", "with_the_segregation_energy_counted": {"about": "That difference plus the segregation energy is the change in the activation energy of the flux of Li, while it's dilute and in equilibrium with the perfect crystal. A strongly bound one soon fills its sites, and then gains less.", "easiest_direction_less_the_perfect_crystal_eV": {"r²SCAN": -2.09, "PBEsol": -2.01, "RPBE": -2.03}, "agreement": "The methods agree on the sign. In r²SCAN, PBEsol and RPBE that flux has a lower activation energy along the interface. They span 0.08 eV, or 4% of the largest."}, "log10_rates": {"about": "The common logarithm of (kT/h) exp(−E/kT), per second, with that activation energy as E. The prefactor is assumed, and entropies and correlation are left out, so it may be off by a few powers of ten.", "at_100_C": {"easiest direction": {"r²SCAN": 0.2, "PBEsol": -1.7, "RPBE": 4.2, "spread": 5.9}, "perfect crystal": {"r²SCAN": -12.6, "PBEsol": -14.1, "RPBE": -9.1, "spread": 5.0}}, "at_400_C": {"easiest direction": {"r²SCAN": 6.1, "PBEsol": 5.1, "RPBE": 8.4, "spread": 3.3}, "perfect crystal": {"r²SCAN": -1.0, "PBEsol": -1.8, "RPBE": 0.9, "spread": 2.7}}}}, "structures": {"of": "Li in place of Cu, with one Cu vacancy, at the interface, relaxed in r²SCAN", "cell_A": [[7.5849, 4.3791, 0.0], [-7.5849, 4.3791, 0.0], [0.0, 0.0, 23.9352]], "interface_at_z_A": 11.97, "symbols": "Ta Ta Ta N N N Ta Ta Ta N N N Ta Ta Ta N N N Cu Cu Cu Cu Cu Cu Cu Cu Cu Cu Cu Cu N N N Ta Ta Ta N N N Ta Ta Ta N N N N N N Ta Ta Ta N N N Ta Ta Ta N N N N N N Ta Ta Ta N N N Ta Ta Ta N N N Cu Cu Cu Cu Cu Cu Cu Cu Cu Cu Cu Cu Cu Cu Cu Cu Cu Cu Cu Cu Cu Cu Cu Cu Cu Cu Cu Cu Cu Cu Cu Cu Cu Cu Cu Cu Cu Cu Cu Cu Cu Cu Cu Cu Cu Cu Cu Cu Cu Cu Cu Cu Cu Cu Cu Cu Cu Cu Cu Cu Cu Cu Cu Cu Cu Cu Cu Cu Cu Cu Li", "lowest_form_A": [[-1.68, 2.92, 19.83], [3.37, 0.01, 19.83], [0.84, 1.46, 19.83], [1.68, 2.92, 20.98], [1.68, 0.0, 21.09], [-0.84, 1.46, 21.1], [-4.21, 7.3, 19.83], [0.84, 4.39, 19.83], [-1.69, 5.84, 19.83], [-0.84, 7.3, 20.98], [-0.84, 4.38, 21.09], [-3.37, 5.84, 21.1], [0.85, 7.3, 19.83], [5.9, 4.39, 19.83], [3.37, 5.84, 19.83], [4.21, 7.3, 20.98], [4.21, 4.38, 21.09], [1.68, 5.84, 21.1], [1.68, 2.92, 22.86], [2.97, 0.68, 22.65], [0.45, 0.78, 22.65], [-0.9, 2.92, 22.65], [-0.84, 7.3, 22.86], [0.45, 5.06, 22.65], [-2.08, 5.16, 22.65], [-3.43, 7.3, 22.65], [4.21, 7.3, 22.86], [5.5, 5.06, 22.65], [2.98, 5.16, 22.65], [1.63, 7.3, 22.65], [1.72, 2.87, 12.84], [1.7, -0.04, 12.78], [-0.8, 1.47, 12.78], [-1.67, 2.9, 14.0], [3.38, -0.02, 14.02], [0.86, 1.44, 14.02], [1.7, 2.91, 15.51], [1.7, -0.02, 15.51], [-0.84, 1.45, 15.5], [3.38, 2.91, 16.92], [3.38, -0.01, 16.93], [0.85, 1.45, 16.92], [1.69, 2.92, 18.34], [1.69, -0.0, 18.34], [-0.84, 1.46, 18.34], [-0.83, 7.29, 12.86], [-0.84, 4.38, 12.77], [-3.34, 5.81, 12.79], [-4.19, 7.28, 14.01], [0.86, 4.36, 14.0], [-1.67, 5.82, 14.03], [-0.83, 7.29, 15.51], [-0.83, 4.37, 15.5], [-3.36, 5.82, 15.51], [0.85, 7.29, 16.92], [0.85, 4.37, 16.92], [-1.68, 5.83, 16.93], [-0.84, 7.3, 18.34], [-0.84, 4.38, 18.34], [-3.37, 5.84, 18.34], [4.23, 7.29, 12.85], [4.19, 4.36, 12.78], [1.69, 5.83, 12.78], [0.86, 7.28, 14.02], [5.9, 4.38, 13.97], [3.39, 5.82, 14.01], [4.23, 7.28, 15.51], [4.22, 4.37, 15.5], [1.69, 5.82, 15.5], [5.91, 7.29, 16.92], [5.91, 4.37, 16.92], [3.38, 5.83, 16.92], [4.22, 7.29, 18.34], [4.22, 4.38, 18.34], [1.69, 5.83, 18.34], [2.93, 2.21, 0.85], [4.2, 0.06, 0.84], [1.66, 0.04, 0.78], [0.38, 2.24, 0.84], [-0.89, 1.54, 2.91], [-2.15, 3.74, 2.89], [0.37, 3.74, 2.89], [1.64, 1.54, 2.89], [0.36, 0.86, 4.96], [-0.91, 3.05, 4.96], [1.62, 3.05, 4.96], [2.89, 0.86, 4.96], [1.61, 0.17, 7.01], [0.34, 2.36, 7.01], [2.87, 2.36, 7.04], [4.13, 0.18, 7.03], [0.29, 3.85, 9.08], [1.58, 1.65, 9.09], [-0.96, 1.68, 9.11], [-2.21, 3.88, 9.09], [1.56, 3.17, 10.99], [0.18, 0.99, 11.15], [-1.04, 3.11, 11.19], [0.4, 6.59, 0.85], [1.68, 4.44, 0.84], [-0.87, 4.42, 0.78], [-2.15, 6.62, 0.84], [-3.42, 5.93, 2.91], [-4.67, 8.12, 2.89], [-2.16, 8.12, 2.89], [-0.89, 5.92, 2.89], [-2.17, 5.24, 4.96], [-3.44, 7.43, 4.97], [-0.9, 7.43, 4.96], [0.36, 5.24, 4.96], [-0.93, 4.55, 7.01], [-2.19, 6.73, 7.02], [0.35, 6.74, 7.04], [1.6, 4.56, 7.04], [-2.2, 8.24, 9.05], [-0.94, 6.03, 9.1], [-3.49, 6.07, 9.15], [-4.72, 8.26, 9.08], [-0.96, 7.54, 11.01], [0.33, 5.3, 11.24], [-2.25, 5.4, 11.18], [-3.44, 7.68, 11.14], [5.46, 6.59, 0.85], [6.73, 4.44, 0.84], [4.19, 4.42, 0.78], [2.9, 6.62, 0.84], [1.64, 5.92, 2.91], [0.38, 8.12, 2.89], [2.9, 8.12, 2.89], [4.16, 5.92, 2.89], [2.88, 5.24, 4.96], [1.62, 7.43, 4.96], [4.15, 7.43, 4.96], [5.41, 5.24, 4.96], [4.13, 4.56, 7.01], [2.86, 6.73, 7.03], [5.4, 6.74, 7.03], [6.66, 4.55, 7.02], [2.84, 8.25, 9.08], [4.13, 6.03, 9.09], [1.59, 6.05, 9.16], [0.33, 8.26, 9.07], [4.08, 7.54, 11.01], [2.9, 5.4, 11.21], [1.54, 7.59, 11.16], [2.74, 1.12, 11.58]], "top_of_the_easiest_route_A": [[-1.68, 2.92, 19.83], [3.37, 0.01, 19.83], [0.84, 1.46, 19.83], [1.68, 2.92, 20.98], [1.68, 0.0, 21.09], [-0.84, 1.46, 21.1], [-4.21, 7.3, 19.83], [0.84, 4.39, 19.83], [-1.69, 5.84, 19.83], [-0.84, 7.3, 20.98], [-0.84, 4.38, 21.09], [-3.37, 5.84, 21.1], [0.85, 7.3, 19.83], [5.9, 4.39, 19.83], [3.37, 5.84, 19.83], [4.21, 7.3, 20.98], [4.21, 4.38, 21.09], [1.68, 5.84, 21.1], [1.68, 2.92, 22.86], [2.97, 0.68, 22.65], [0.45, 0.78, 22.65], [-0.9, 2.92, 22.65], [-0.84, 7.3, 22.86], [0.45, 5.06, 22.65], [-2.08, 5.16, 22.65], [-3.43, 7.3, 22.65], [4.21, 7.3, 22.86], [5.5, 5.06, 22.65], [2.98, 5.16, 22.65], [1.63, 7.3, 22.65], [1.67, 2.93, 12.86], [1.66, 0.03, 12.79], [-0.85, 1.47, 12.78], [-1.7, 2.91, 14.02], [3.35, 0.01, 14.01], [0.83, 1.46, 14.02], [1.68, 2.92, 15.51], [1.67, -0.0, 15.51], [-0.85, 1.46, 15.51], [3.36, 2.92, 16.92], [3.36, 0.0, 16.92], [0.84, 1.46, 16.93], [1.68, 2.92, 18.34], [1.68, 0.0, 18.34], [-0.85, 1.46, 18.34], [-0.84, 7.28, 12.85], [-0.88, 4.37, 12.78], [-3.37, 5.84, 12.75], [-4.21, 7.29, 14.01], [0.82, 4.38, 13.99], [-1.7, 5.84, 14.02], [-0.85, 7.3, 15.51], [-0.85, 4.38, 15.5], [-3.38, 5.84, 15.51], [0.84, 7.3, 16.92], [0.84, 4.38, 16.92], [-1.69, 5.84, 16.92], [-0.85, 7.3, 18.34], [-0.85, 4.38, 18.34], [-3.38, 5.84, 18.34], [4.18, 7.33, 12.85], [4.2, 4.39, 12.75], [1.7, 5.81, 12.8], [0.85, 7.31, 13.99], [5.89, 4.38, 14.02], [3.37, 5.84, 14.01], [4.2, 7.3, 15.51], [4.21, 4.38, 15.5], [1.68, 5.84, 15.5], [5.89, 7.3, 16.92], [5.9, 4.38, 16.92], [3.36, 5.84, 16.92], [4.21, 7.3, 18.34], [4.21, 4.38, 18.34], [1.68, 5.84, 18.34], [2.97, 2.18, 0.84], [4.24, 0.02, 0.84], [1.7, 0.01, 0.78], [0.42, 2.2, 0.85], [-0.81, 1.48, 2.91], [-2.07, 3.67, 2.88], [0.45, 3.67, 2.89], [1.71, 1.47, 2.89], [0.47, 0.75, 4.97], [-0.79, 2.95, 4.96], [1.74, 2.94, 4.95], [3.0, 0.75, 4.97], [1.74, 0.03, 7.04], [0.48, 2.22, 7.03], [3.02, 2.21, 7.04], [4.29, 0.04, 7.02], [0.47, 3.71, 9.06], [1.77, 1.48, 9.12], [-0.74, 1.5, 9.19], [-2.01, 3.73, 9.09], [1.66, 3.05, 11.0], [0.51, 0.78, 11.26], [-0.8, 3.05, 11.22], [0.44, 6.56, 0.84], [1.72, 4.4, 0.84], [-0.83, 4.39, 0.78], [-2.12, 6.58, 0.85], [-3.34, 5.85, 2.91], [-4.6, 8.04, 2.88], [-2.08, 8.05, 2.89], [-0.82, 5.85, 2.89], [-2.06, 5.14, 4.96], [-3.33, 7.32, 4.96], [-0.8, 7.33, 4.96], [0.47, 5.14, 4.96], [-0.78, 4.43, 7.02], [-2.04, 6.6, 7.04], [0.49, 6.61, 7.03], [1.75, 4.4, 6.99], [-2.09, 8.09, 9.04], [-0.72, 5.89, 9.13], [-3.28, 5.87, 9.16], [-4.57, 8.06, 9.08], [-0.99, 7.47, 11.0], [-1.97, 5.22, 11.24], [-3.46, 7.29, 11.22], [5.5, 6.56, 0.84], [6.77, 4.4, 0.84], [4.23, 4.39, 0.78], [2.94, 6.58, 0.84], [1.71, 5.86, 2.9], [0.46, 8.05, 2.89], [2.98, 8.05, 2.89], [4.24, 5.85, 2.88], [3.0, 5.13, 4.94], [1.73, 7.33, 4.96], [4.28, 7.33, 4.94], [5.53, 5.14, 4.96], [4.27, 4.42, 7.0], [3.03, 6.6, 6.98], [5.57, 6.6, 7.04], [6.81, 4.42, 7.06], [3.02, 8.06, 9.04], [4.31, 5.88, 9.06], [1.83, 5.85, 9.0], [0.54, 8.05, 9.17], [4.29, 7.35, 10.98], [5.53, 5.19, 11.22], [3.06, 5.19, 11.18], [0.94, 6.24, 11.12], [2.95, 0.63, 11.41]]}, "run_times": ["search for forms and paths on the learned potential PET-MAD, 12 runs (107 to 147 atoms): 2 to 1,121 s each on 8 vCPUs (AMD EPYC, Intel Xeon).", "search for forms and paths on the learned potential PET-MAD, 2 runs (146 to 148 atoms): 1,411 to 6,334 s each on 16 vCPUs (AMD EPYC, Intel Xeon).", "force constants on the learned potential PET-MAD, from which DFT's optimiser starts, 8 runs (146 to 147 atoms): 70 to 250 s each on 8 vCPUs (AMD EPYC, Intel Xeon).", "r²SCAN relaxations of forms, paths and saddles in the DFT code, 9 runs (146 to 147 atoms): 18 to 138 s each on one H100.", "r²SCAN single point, with a search for lower electronic states, in the DFT code, 19 runs (107 to 147 atoms): 41 to 113 s each on one H100.", "PBEsol stresses of the perfect crystal, for its lattice, in the DFT code (1 atoms): 4 s on 16 vCPUs (AMD EPYC).", "PBEsol single point, with a search for lower electronic states, in the DFT code, 10 runs (107 to 147 atoms): 22 to 49 s each on one H100.", "RPBE stresses of the perfect crystal, for its lattice, in the DFT code (1 atoms): 5 s on 16 vCPUs (AMD EPYC).", "RPBE single point, with a search for lower electronic states, in the DFT code, 10 runs (107 to 147 atoms): 23 to 44 s each on one H100.", "r²SCAN single point, with a search for lower electronic states, in the DFT code (147 atoms): 881 s on 16 vCPUs (AMD EPYC).", "PBEsol single point, with a search for lower electronic states, in the DFT code (147 atoms): 477 s on 16 vCPUs (AMD EPYC).", "RPBE single point, with a search for lower electronic states, in the DFT code (147 atoms): 590 s on 16 vCPUs (AMD EPYC).", "r²SCAN relaxations of forms, paths and saddles in the DFT code, 12 runs (107 to 108 atoms): 195 to 518 s each on 8 vCPUs (AMD EPYC 9755)."]}